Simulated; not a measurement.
{"formula": "Pb7Sb8S19", "space_group": "C2/c", "property": "Bader charges", "method": {"name": "r²SCAN+rVV10, with Bader's analysis of the density", "program": "our DFT code", "known_error": "In our tests on over 100 crystals, our DFT code's and VASP's mean charges of an element differed by 0.01 e in the median, and by about 0.3 e at most, in perchlorates, where our DFT code's match a calculation with all the electrons."}, "notes": ["Sites are numbered by element in the order of the structure's list, and are given only where an element's atoms differ by 0.05 e or more.", "A Bader charge is not an oxidation state: in a salt it's usually smaller, and in an alloy it also counts how the atoms share the space.", "Our own script averages the atoms' charges, and gives any maximum of the density on a bond between two like atoms of a non-metal or metalloid to those atoms.", "The values leave out spin–orbit coupling."], "caution": "The crystal's structure or ground state is in some doubt; see the notes after the results.", "values": {"mean_charges_e": {"Pb": 1.1, "Sb": 1.22, "S": -0.92}, "charges_of_unlike_sites_e": {"Pb1": 1.14, "Pb2": 1.07, "Pb3": 1.08, "Pb4": 1.11, "Sb1": 1.18, "Sb2": 1.24, "Sb3": 1.25, "Sb4": 1.22, "S1": -0.87, "S2": -0.95, "S3": -0.95, "S4": -0.9, "S5": -0.91, "S6": -0.89, "S7": -0.93, "S8": -0.87, "S9": -0.91, "S10": -0.98}, "mean_basin_volumes_Å3": {"Pb": 24.9, "Sb": 22.3, "S": 27.2}}, "structure": {"cell": {"a": 13.588, "b": 11.926, "c": 21.462, "beta": 91.03}, "sites": [["Pb", "4e", 0, 0.0007, 0.25], ["Pb", "8f", 0.0831, 0.3274, 0.871], ["Pb", "8f", 0.1459, 0.272, 0.0732], ["Pb", "8f", 0.1948, 0.4328, 0.6889], ["Sb", "8f", 0.0906, 0.3147, 0.3231], ["Sb", "8f", 0.1177, 0.0164, 0.9482], ["Sb", "8f", 0.1241, 0.4013, 0.5005], ["Sb", "8f", 0.1473, 0.1158, 0.6044], ["S", "4e", 0, 0.4432, 0.25], ["S", "8f", -0.0003, 0.2281, 0.9746], ["S", "8f", 0.0431, 0.4939, 0.0825], ["S", "8f", 0.0388, 0.0504, 0.1185], ["S", "8f", 0.0834, 0.2254, 0.6904], ["S", "8f", 0.1465, 0.1813, 0.2467], ["S", "8f", 0.1799, 0.1133, 0.8577], ["S", "8f", 0.2182, 0.4611, 0.3202], ["S", "8f", 0.2282, 0.159, 0.4268], ["S", "8f", 0.2253, 0.397, 0.9776]], "relaxed_in": "r²SCAN+rVV10", "starting_structure": "a measured one from the Crystallography Open Database"}, "ground_state": {"method": "r²SCAN+rVV10", "program": "our DFT code", "energy_above_hull_meV_per_atom": 9, "magnetic_order": "none"}, "notes_on_the_results": {"notes": ["The remaining notes are on the crystal's structure and ground state.", "Spin–orbit coupling narrows the gap in r²SCAN+rVV10 little, if at all. In our tests on such compounds of Pb, Bi or Po, that gap was typically 20 to 30% narrower than HSE06's, which may itself be too wide."]}, "run_times": {"this_property": ["Our DFT code, r²SCAN+rVV10 single point with Bader charges (68 atoms, 30 k-points): 1.9 min on 16 vCPUs (Intel Xeon)."]}}